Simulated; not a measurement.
{"formula": "Ti2Sn", "space_group": "Pnma", "property": "orbital make-up of the electronic states", "method": {"name": "r²SCAN, with Löwdin's projections of the states", "program": "our DFT code", "known_error": "In our tests on 61 crystals, our DFT code and VASP agreed within 0.05 eV on a centre and 1 point on a share nine times in ten, but another choice of orbitals often changes a share by 10 to 60% of itself, and typically moves a centre by 0.1 eV, or by 0.3 for an early metal's d and 0.7 for a metal's p."}, "notes": ["Our DFT code projects the states on free atoms' orbitals, made orthogonal by Löwdin's method, and our own script averages over energy, so counts and shares are approximate.", "A shell's centre is the mean energy of the middle 80% of its filled states, over all its element's atoms, and its marks are the means around their 10% and 90% points. Its count includes its share of the bonds, so a formally empty shell has one too.", "Energies are from the Fermi level, and states are counted down to −17 eV. A shell may have gaps between its marks, so its centre is a mean and needn't be a level. Weight in a distant band can pull a mark far out, and the centre too.", "Densities of states are of both spins, and are converged to about 5%, except beside narrow peaks and in dips. Those at the Fermi level are averaged over about 0.1 eV, so beside a steep edge they take in its tail.", "The rest of the states lies in shells that aren't named, such as most elements' outer s, or in no orbital, as between the atoms. Most metals' empty p shells aren't projected on, so their neighbours' counts and shares take in part of that weight.", "These states are calculated without spin–orbit coupling, which would split Sn 5p.", "The remaining notes are on the crystal's structure and ground state.", "r²SCAN can give a metal moments that are too large, or that the real one lacks, and can choose the wrong order."], "caution": "The crystal's structure or ground state is in some doubt; see the notes after the results.", "structure": {"cell": {"a": 5.614, "b": 4.556, "c": 8.664}, "sites": [["Ti", "4c", 0.1256, 0.25, 0.1968], ["Ti", "4c", 0.1508, 0.25, 0.5325], ["Sn", "4c", 0.1696, 0.25, 0.8644]], "relaxed_in": "r²SCAN", "starting_structure": "a calculated one from the Alexandria database"}, "values": {"filled_shells": {"Ti 3d": {"electrons_per_atom": 3.0, "centre_eV": -1.34, "lower_mark_eV": -3.8, "upper_mark_eV": -0.3}, "Sn 5s": {"electrons_per_atom": 1.4, "centre_eV": -8.11, "lower_mark_eV": -9.5, "upper_mark_eV": -4.9}, "Sn 5p": {"electrons_per_atom": 3.2, "centre_eV": -3.04, "lower_mark_eV": -5.3, "upper_mark_eV": -1.2}}, "states_at_the_fermi_level_per_eV_per_atom": 0.55, "mean_states_per_eV_per_atom_in_ranges_from_the_fermi_level": {"−1.5 to 0 eV": 1.03, "−0.3 to 0 eV": 0.67, "0 to 0.3 eV": 0.76, "0 to 1.5 eV": 0.96}, "shares_at_the_fermi_level_percent": {"Ti 3d": 88, "Sn 5p": 6, "the rest": 6}, "states_at_the_fermi_level_per_eV_per_atom_of_its_element": {"Ti 3d": 0.72, "Sn 5s": 0.007, "Sn 5p": 0.097}}, "ground_state": {"method": "r²SCAN", "program": "our DFT code", "energy_above_hull_meV_per_atom": 0, "magnetic_order": "antiferromagnetic", "kind_of_order_is_decided_in_this_method": false}, "notes_on_the_results": {"notes": ["Within 1.5 eV of the Fermi level the density of states, per eV and atom and averaged over about 0.1 eV, is highest (1.37) at −1.15 eV. It stays above half of that from −1.63 to −0.18 eV, which reaches beyond those 1.5 eV. Within 1.5 eV of the Fermi level it is lowest (0.44) at +0.50 eV.", "The remaining notes are on the crystal's structure and ground state.", "The magnetic order is undecided, since the lowest states are too close to rank with confidence."]}, "run_times": {"this_property": ["Our DFT code, r²SCAN single point with density of states (12 atoms, 224 k-points, 1,440-point k-mesh for the density of states, spin-polarised): 2.5 min on 16 vCPUs (AMD EPYC)."]}}